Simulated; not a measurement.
{"formula": "CrCo2Ni6", "space_group": "Fmmm", "property": "magnetocrystalline anisotropy and orbital moments", "method": {"name": "r²SCAN with spin–orbit coupling, in the projected form, by second variation, summed by tetrahedra", "program": "dft", "known_error": "On 20 ferromagnetic metals in our tests, given their measured structures and orders, it had the measured easy direction for 16 and the anisotropy constant within a factor of two for 10, but another order can reverse its sign. r²SCAN has no unique form for spins that can tilt. On 60 random magnets with small cells, in the DFT code but with smearing, older PAW data and coarser k-meshes, the spin–orbit part in its multicollinear form, which we trust less, differed from the projected form's by a median of 21%, and had the other sign for 6. In the projected form, second variation came within 10% of self-consistent runs for 56 of the 58 of those that had both."}, "notes": ["The anisotropy field is 2K/M, the magnetic hardness is √(K/μ₀M²), and the bound on the energy product is for a coercivity as large as that field.", "The anisotropy is for 0 K, and includes the dipolar energy. We haven't tested the orbital moments against measurements.", "The remaining notes are on the crystal's structure and ground state.", "r²SCAN puts the magnetic metals Cr, Fe and Co too low in energy beside many of their compounds, so one that has been made can seem unstable, most of all where that element is among its competing phases.", "r²SCAN can give a metal moments that are too large, or that the real one lacks, and can choose the wrong order."], "values": {"anisotropy_constant_MJ_per_m3": 1.06, "anisotropy_energy_meV_per_magnetic_atom": 0.071, "easy_axis": "c", "hard_axis": "a", "direction_is_clear_of_the_k_point_error": true, "anisotropy_field_T": 5.8, "magnetic_hardness_parameter": 2.49, "bound_on_the_energy_product_kJ_per_m3": 43, "spin_magnetisation_T": 0.46, "orbital_moments_μB": {"spins along c": {"Cr": -0.003, "Co": 0.084, "Ni1": 0.04, "Ni2": 0.045}, "spins along b": {"Cr": 0.005, "Co": 0.075, "Ni1": 0.039, "Ni2": 0.034}}}, "structure": {"cell": {"a": 3.492, "b": 10.496, "c": 10.592}, "sites": [["Cr", "4a", 0, 0, 0], ["Co", "8h", 0, 0.328, 0], ["Ni", "8i", 0, 0, 0.3331], ["Ni", "16m", 0, 0.1673, 0.1664]], "relaxed_in": "r²SCAN", "starting_structure": "a calculated one from the Alexandria database"}, "ground_state": {"method": "r²SCAN", "program": "dft", "energy_above_hull_meV_per_atom": 52, "magnetic_order": "ferrimagnetic"}, "notes_on_the_results": {"notes": ["In the calculated order, spins are parallel out to 2.46 Å, and opposed in all of the Cr–Ni1 pairs at 2.48 Å and in all of the Cr–Ni2 pairs at 2.49 Å. An element's sites are numbered as they come in the structure. The real crystal's pattern can be another.", "Spin–orbit coupling is added to the collinear state by second variation. In r²SCAN the spin moments within atomic spheres are Cr −2.63, Co 1.89, Ni1 0.52, Ni2 0.61 μB. The magnetic atoms are taken to be those of Cr, Co, Ni1 and Ni2.", "The easiest direction is c. Spins along b cost 0.071 meV per magnetic atom more, and along a, the hardest, 0.074. The barrier between the first two is K = 1.06 MJ/m³, to within about 0.04 from the k-points and how they are summed.", "In meV per magnetic atom, the energy along b less that along c is made of +0.054 from spin–orbit coupling in second variation with smearing, +0.006 from removing the smearing and +0.011 from the dipolar fields between the atoms (without a sample's shape). Half the change in each element's spin–orbit energy is Cr −0.003, Co +0.020, Ni +0.036. That splits what two elements cause together equally between them, and would add up to the first part if second order were exact.", "Orbital moments are means over a site's atoms, projected on orthogonalised (Löwdin) atomic orbitals, in second variation, and positive where parallel to the atom's spin.", "The dipolar part is summed over the spin density of the run without spin–orbit coupling. It leaves out each atom's field on itself, taking an atom to be all the points that lie nearest to it.", "In its projected form, r²SCAN sees the spin density only along the direction that is being tested, so a tilt of the spins away from that direction has no exchange field.", "The finest k-mesh has 3,000 points. The directions' energies are summed on it by tetrahedra, which have no smearing but converge more slowly with the k-mesh. The density, the spin and orbital moments and the elements' shares have a Gaussian smearing of 0.1 eV. The PAW data and the cutoff, of 561 eV, are the defaults of the DFT code."]}, "run_times": {"this_property": ["r²SCAN single point (9 atoms, 375 k-points, spin-polarised): 23 s on 4 vCPUs (Intel Xeon).", "NumPy and SciPy, dipolar sum over the spin density: 4 s on 4 vCPUs (Intel Xeon).", "r²SCAN single point with force-theorem magnetic anisotropy, continued from the converged state (9 atoms, 375 k-points, 3,000-point k-mesh for the non-self-consistent bands, spin-polarised): 3.0 min on 4 vCPUs (Intel Xeon).", "Together these used 14 vCPU-minutes."]}}